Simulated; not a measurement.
{"formula": "BaLa2BeO5", "space_group": "P2_1/c", "property": "spin–orbit splittings at the band edges", "method": {"name": "r²SCAN with spin–orbit coupling", "program": "dft", "known_error": "In our tests on 11 semiconductors with no atom heavier than tellurium, r²SCAN's split-off energies were typically 5% under the measured ones (in Carrier and Wei, arXiv:cond-mat/0403409), while its gaps are usually too narrow, and its spin splittings have had only one test against measurement (Sakano et al., arXiv:1205.3005)."}, "notes": ["The bands, and so the gap, were made self-consistent with spin–orbit coupling, with no atom moved.", "The crystal has an inversion, which with time reversal keeps every level twofold, so no band's spins are split.", "The remaining notes are on the crystal's structure and ground state.", "The gap in r²SCAN is typically 20 to 30% too narrow, by our tests."], "values": {"r²SCAN_gap_without_the_coupling_eV": 4.43, "r²SCAN_gap_with_the_coupling_eV": 4.42, "valence_top_at": "Γ", "conduction_bottom_at": "Γ", "valence_spin_splitting_meV": 0, "valence_spin_splitting_coefficient_α_eV_Å": 0, "conduction_spin_splitting_meV": 0, "conduction_spin_splitting_coefficient_α_eV_Å": 0}, "structure": {"cell": {"a": 7.508, "b": 6.819, "c": 9.905, "beta": 90.69}, "sites": [["Ba", "4e", 0.0196, 0.0825, 0.3276], ["La", "4e", 0.2539, 0.5915, 0.4774], ["La", "4e", 0.4764, 0.083, 0.3246], ["Be", "4e", 0.259, 0.1922, 0.5969], ["O", "4e", 0.0702, 0.1938, 0.0629], ["O", "4e", 0.2747, 0.5159, 0.011], ["O", "4e", 0.275, 0.1315, 0.766], ["O", "4e", 0.2819, 0.6656, 0.7166], ["O", "4e", 0.4388, 0.1825, 0.0645]], "relaxed_in": "r²SCAN", "starting_structure": "a measured one from the Crystallography Open Database"}, "ground_state": {"method": "r²SCAN", "program": "dft", "energy_above_hull_meV_per_atom": 0, "magnetic_order": "none"}, "notes_on_the_results": {"notes": ["Without the coupling, neither edge is a threefold level that lies clear of the other bands, so no split-off energy is given."]}, "run_times": {"this_property": ["r²SCAN+SOC single point with band energies (36 atoms, 24 k-points, with a search for the band edges over many further k-points): 79 s on 16 vCPUs (AMD EPYC)."]}}